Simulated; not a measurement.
{"formula": "CuAu3Al", "space_group": "C2/m", "property": "electric field gradients and quadrupole couplings", "method": {"name": "r²SCAN", "program": "dft", "known_error": "These runs use's own PAW data, which differ from the ground state's."}, "notes": ["The gradients are for atoms at rest. Vzz is the tensor's principal value of largest size. A coupling is the size of eQVzz/h, for the isotope's tabulated quadrupole moment Q (Stone, IAEA, INDC(NDS)-0833, 2021). A site's number counts its element's sites in the structure's order.", "Spin–orbit coupling is left out, which can move the gradients at and beside Au. In our tests it moved some heavy elements' by next to nothing, and Bi's in Bi₂Se₃ by over half."], "caution": "Some of these results are doubtful; see the notes after them.", "values": {"sites": {"Cu": {"Vzz_1e21_V_per_m2": -1.71, "asymmetry": 0.19, "isotope": "63Cu", "quadrupole_coupling_size_MHz": 9.12, "highest_NQR_line_MHz": 4.59}, "Au1": {"Vzz_1e21_V_per_m2": 8.08, "asymmetry": 0.36, "Vzz_axis": "along b", "isotope": "197Au", "quadrupole_coupling_size_MHz": 107, "highest_NQR_line_MHz": 54.5}, "Au2": {"Vzz_1e21_V_per_m2": 5.4, "asymmetry": 0.54, "Vzz_axis": "at 82° to its shortest bond (to Al)", "isotope": "197Au", "quadrupole_coupling_size_MHz": 71.4, "highest_NQR_line_MHz": 37.4}, "Au3": {"Vzz_1e21_V_per_m2": 10.3, "asymmetry": 0.06, "Vzz_axis": "at 27° to its shortest bond (to Al)", "isotope": "197Au", "quadrupole_coupling_size_MHz": 137, "highest_NQR_line_MHz": 68.4}, "Al": {"Vzz_1e21_V_per_m2": 2.16, "asymmetry": 0.31, "isotope": "27Al", "quadrupole_coupling_size_MHz": 7.67, "highest_NQR_line_MHz": 2.26}}}, "structure": {"cell": {"a": 13.937, "b": 4.246, "c": 5.485, "beta": 98.03}, "sites": [["Cu", "4i", 0.2113, 0, 0.1703], ["Au", "4i", 0.0288, 0, 0.2593], ["Au", "4i", 0.1807, 0, 0.6773], ["Au", "4i", 0.3962, 0, 0.0591], ["Al", "4i", 0.3633, 0, 0.5804]], "relaxed_in": "r²SCAN", "starting_structure": "a calculated one from the Alexandria database"}, "ground_state": {"method": "r²SCAN", "program": "dft", "energy_above_hull_meV_per_atom": 37, "magnetic_order": "none"}, "notes_on_the_results": {"notes": ["At Au2, a coarser mesh of k-points changes the gradient by 10%.", "By Löwdin's projections in the DFT code, Au1's d orbitals hold 9.71 electrons, and dxy + dx²−y² − (dxz + dyz)/2 − dz² is +0.03, with z along the axis of Vzz; Au2's d orbitals hold 9.67 electrons, and dxy + dx²−y² − (dxz + dyz)/2 − dz² is −0.02, with z along the axis of Vzz; Au3's d orbitals hold 9.72 electrons, and dxy + dx²−y² − (dxz + dyz)/2 − dz² is +0.02, with z along the axis of Vzz. These counts move charge from anions to cations, so they compare only between sites with like neighbours, and to about 0.03 electron. A positive imbalance makes Vzz more positive, but uneven p orbitals, which aren't counted, often outweigh it.", "The gradient at Au1, Au2 and Au3 is less sure than the known error says. Those of linear gold(I) were 11 to 38% too small, and those of square-planar gold(III) up to 1.9 mm/s off, most of all where the measured one is near zero.", "At Cu and Al, a coarser mesh of k-points may change the gradient by up to a quarter, or by 0.04 × 10²¹ V/m² where it is small.", "The remaining notes are on the crystal's structure and ground state.", "The crystal's relaxation began in space group P-1 with 10 atoms in the primitive cell, and ended within 0.03 Å of the higher symmetry of space group C2/m.", "Another structure of this formula, one from Alexandria in space group Cmcm, lies 37 meV per atom below the crystal."]}, "run_times": {"this_property": ["r²SCAN single point with electric field gradients (10 atoms, 2,560 k-points): 3.0 min on 16 vCPUs (Intel Xeon).", "r²SCAN single point with electric field gradients on a coarser k-mesh as a check (10 atoms, 1,248 k-points): 71 s on 16 vCPUs (Intel Xeon).", "r²SCAN single point (10 atoms, 600 k-points): 19 s on 16 vCPUs (AMD EPYC).", "Together these used 72 vCPU-minutes."]}}